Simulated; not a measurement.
{"formula": "Sr2YZrO6", "space_group": "P2_1/c", "property": "plasma frequency and Fermi velocity", "method": {"name": "r²SCAN", "program": "The DFT code and BoltzTraP2 26.3.1", "known_error": "In our tests on 28 metals, its plasma frequencies missed the measured ones by 13% in the median and were mostly too high, most of all in the magnets Fe and FeSn, at 1.7 and 2.6 times the measured."}, "notes": ["BoltzTraP2 interpolated the bands from 3894 irreducible k-points. The sums over the Fermi surface are at 300 K, without spin–orbit coupling. The plasma frequency is Drude's, unscreened. All electrons are taken to have one mean free path λ, which isn't calculated. Correlations that make electrons heavier are left out.", "These are the figures of the magnetic order that is given, and can change much with that order.", "The remaining notes are on the crystal's structure and ground state.", "r²SCAN can give a metal moments that are too large, or that the real one lacks, and can choose the wrong order."], "caution": "The crystal's structure or ground state is in some doubt; see the notes after the results.", "values": {"plasma_frequency_eV": 0.81, "rms_fermi_velocity_1e5_m_per_s": 0.77, "resistivity_times_mean_free_path_1e-16_ohm_m2": 61.8, "lowest_plasma_frequency_eV": 0.81, "highest_plasma_frequency_eV": 0.82, "resistivity_times_mean_free_path_along_best_axis_1e-16_ohm_m2": 60.9, "resistivity_times_mean_free_path_along_worst_axis_1e-16_ohm_m2": 63.2, "spin_polarisation_of_current_percent": -100}, "structure": {"cell": {"a": 5.877, "b": 6.015, "c": 10.232, "beta": 125.09}, "sites": [["Sr", "4e", 0.2622, 0.0441, 0.7482], ["Y", "2a", 0, 0, 0], ["Zr", "2d", 0.5, 0, 0.5], ["O", "4e", 0.1642, 0.0343, 0.2593], ["O", "4e", 0.2645, 0.7012, 0.0482], ["O", "4e", 0.3548, 0.2195, 0.0534]], "relaxed_in": "r²SCAN", "starting_structure": "a calculated one from the Alexandria database"}, "ground_state": {"method": "r²SCAN", "program": "dft", "energy_above_hull_meV_per_atom": 108, "magnetic_order": "ferromagnetic"}, "notes_on_the_results": {"notes": ["The plasma frequency is 0.82 eV normal to the bc plane, 0.81 along b and 0.81 along c, with a root mean square of 0.81.", "The resistivity times λ is 60.9 × 10⁻¹⁶ Ω m² along b, 61.4 at 15° from the normal to the bc plane and 63.2 at 15° from c, with a harmonic mean of 61.8.", "The mean plasma frequency is 0.01 eV for the majority spin and 0.81 eV for the minority spin, which add in squares. In these sums the two spins have 0.00 and 0.63 states per eV and atom. With one relaxation time, the current's spin polarisation is 100%, in favour of the minority spin.", "The remaining notes are on the crystal's structure and ground state.", "The crystal's carriers and moments are those of holes in its anions' p bands. A functional without exact exchange spreads such holes too far, and so can a hybrid on the same symmetric structure. A real crystal would probably trap them, on single anions or in bonds between two, and not be a magnetic metal."]}, "run_times": {"this_property": ["r²SCAN single point with band energies, 17 runs (20 atoms, 294 k-points, spin-polarised): from 44 s (bands at 78 k-points) to 81 s (bands at 557 k-points) on 16 vCPUs, summing to 18 min.", "BoltzTraP2, band interpolation and Boltzmann transport, 4 runs (20 atoms, 19 bands): from 4 s (78 irreducible k-points) to 14 s (1,416 irreducible k-points) on 4 vCPUs (AMD EPYC), summing to 30 s.", "BoltzTraP2, band interpolation and Boltzmann transport (20 atoms, 19 bands, 3,894 irreducible k-points): 56 s on 32 vCPUs (AMD EPYC).", "Together these used 5.4 vCPU-hours."]}}